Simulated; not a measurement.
{"molecule": "MoH2Cl3", "what": "The cross section and rate for the ionisation of trichlorodihydridomolybdenum by electrons, with its polarisability, in the gas", "formula": "H2Cl3Mo", "about": "Each species is calculated as one molecule in vacuum, in its lowest form found. Molecules are chosen to fill series, and some have never been made.", "series": ["The ions of MH2Cl3, in the gas", "The ions of MoCl3X2, in the gas", "The ions of MoHₙCl3, in the gas", "The ions of MoH₅₋ₙClₙ, in the gas", "The ions of MoH2Clₙ, in the gas"], "method": {"structure": "The lowest form found of the neutral, a doublet, from starts that the learned potential OrbMol-v2 proposed. It was relaxed in ωB97X-D3(BJ), in PySCF.", "cross_section": "The binary-encounter-Bethe (BEB) model of Kim and Rudd (Phys. Rev. A 50, 3954), a formula with no fitted constant, on the binding and kinetic energies of Hartree–Fock orbitals from PySCF 2.15.1. Those are in def2-TZVP. The level with the largest share (84%) of the orbital that ωB97X-D3(BJ)'s ion lacks is moved to ωB97M-V's vertical ionisation energy, as is any that lies above that, and the others keep Hartree–Fock's energies, which are often too deep. The rates depend strongly on those levels, so they're rougher than the peak. It's the total over all the ions that a collision gives, but leaves out excitation followed by autoionisation. Orbitals of like energies are listed together. Atoms beyond Ne have that basis uncontracted, and SBKJC core potentials, after Huo and Kim (Chem. Phys. Lett. 319, 576). Ionisation from those cores is left out.", "on_G₀W₀'s_levels": "The same sum, on ωB97X-D3(BJ)'s orbitals in that basis, with their binding energies from PySCF's G₀W₀ (density-fitted, by analytic continuation), and with no level moved. Each estimates a band of the photoelectron spectrum, without spin–orbit coupling, though beyond about 20 eV a real band often breaks up into satellites. Levels that DFT puts deeper than 40 eV only keep DFT's energies, and are marked so. A level's make-up is Löwdin's, in the free atoms' orbitals. Each spin has levels of its own, which only roughly stand for the ion's multiplets.", "dipole_and_polarisability": "ωB97M-V without its VV10 term, in PySCF, with all electrons in x2c-TZVPPall and diffuse functions. The polarisability is the electronic part alone, from the dipole in small static fields."}, "checks_against_measurements": ["On 1 measured peak cross section of a transition metal's compound, BEB on Hartree–Fock's levels is off by 0.30 Å² (2.0%), but that is too few to judge. BEB on G₀W₀'s levels is off by 9.7%.", "The rates, and the cross sections away from the peak, aren't checked.", "On 23 measured first photoelectron bands of transition metals' compounds (mostly closed shells), G₀W₀ is off by a mean of 0.25 eV (2.6%) and at most 0.7 eV, which passes the limit of 5% that was set beforehand. Their deeper levels aren't checked.", "On 16 measured polarisabilities (of hydrides, halides, three metallocenes and OsO4), ωB97M-V is off by a mean of 0.31 Å³ (3.6%), which passes the limit of 6% that was set beforehand, as do its trends. It had no case like this one, so this counts as unchecked."], "vertical_ionisation_energy_eV": {"ωB97M-V": 9.14, "PBE0-D3(BJ)": 9.01, "r²SCAN-D4": 8.78, "B2GP-PLYP-D3(BJ)": 8.81, "CCSD(T)": 8.93}, "Hartree–Fock_orbitals_[binding_eV,kinetic_eV,electrons]": [[10.9, 33.4, 1], [11.4, 35.6, 1], [11.4, 43.2, 1, "moved to the ionisation energy"], [12.6, 23.7, 2], [13.4, 23.0, 5], [13.7, 22.8, 2], [14.4, 26.6, 2], [14.9, 28.6, 3], [15.3, 26.8, 2], [15.3, 32.8, 1], [15.8, 38.2, 1], [16.4, 22.6, 1], [16.8, 21.3, 1], [29.5, 16.2, 4], [30.0, 15.3, 2], [52.3, 50.1, 2], [53.8, 50.0, 2], [55.3, 49.9, 2], [84.3, 33.1, 1], [86.1, 32.9, 1]], "BEB_cross_section_Å²": {"10 eV": 0.0573, "12 eV": 0.281, "15 eV": 1.4, "20 eV": 4.93, "30 eV": 9.57, "50 eV": 13.3, "70 eV": 14.0, "100 eV": 13.6, "200 eV": 10.7, "500 eV": 6.22, "1000 eV": 3.75}, "its_peak": {"eV": 73, "Å²": 14.0}, "BEB_rate_coefficient_for_Maxwellian_electrons_m³_per_s": {"kT = 2 eV": {"value": 2.4e-16, "with_the_methods'_highest_and_lowest_ionisation_energies": [2.4e-16, 2.6e-16]}, "kT = 3 eV": {"value": 2.2e-15, "with_the_methods'_highest_and_lowest_ionisation_energies": [2.2e-15, 2.3e-15]}, "kT = 5 eV": {"value": 1.7e-14, "with_the_methods'_highest_and_lowest_ionisation_energies": [1.7e-14, 1.7e-14]}, "kT = 10 eV": {"value": 9.4e-14, "with_the_methods'_highest_and_lowest_ionisation_energies": [9.4e-14, 9.5e-14]}}, "on_G₀W₀'s_levels": {"G₀W₀_levels_[binding_eV,kinetic_eV,electrons,make-up]": [[9.2, 48.7, 1, "58% Mo 4d, 40% Cl 3p"], [9.9, 35.1, 1, "50% Cl 3p, 31% Mo 4d"], [10.2, 35.6, 1, "53% Cl 3p, 31% Mo 4d"], [11.9, 24.1, 2, "99% Cl 3p"], [12.5, 23.4, 5, "95% Cl 3p"], [12.8, 23.5, 2, "90% Cl 3p"], [13.3, 28.3, 3, "59% Cl 3p, 36% Mo 4d"], [13.5, 29.7, 2, "62% Cl 3p, 32% Mo 4d"], [13.9, 29.8, 2, "71% Cl 3p, 25% Mo 4d"], [14.1, 27.2, 2, "78% Cl 3p"], [15.0, 22.7, 2, "63% H 1s, 21% Mo 4d"], [25.0, 16.2, 5, "92% Cl 3s"], [25.4, 15.5, 1, "86% Cl 3s"], [47.2, 50.0, 3, "98% Mo 4p", "DFT's"], [48.1, 49.9, 3, "98% Mo 4p", "DFT's"], [74.8, 33.2, 2, "97% Mo 4s", "DFT's"]], "BEB_cross_section_Å²": {"10 eV": 0.0554, "12 eV": 0.437, "15 eV": 2.43, "20 eV": 6.59, "30 eV": 11.8, "50 eV": 15.6, "70 eV": 16.2, "100 eV": 15.6, "200 eV": 12.1, "500 eV": 6.96, "1000 eV": 4.18}, "its_peak": {"eV": 69, "Å²": 16.2}, "BEB_rate_coefficient_for_Maxwellian_electrons_m³_per_s": {"kT = 2 eV": 3.7e-16, "kT = 3 eV": 3.3e-15, "kT = 5 eV": 2.3e-14, "kT = 10 eV": 1.2e-13}, "agreement": "Its first level, at 9.17 eV, is within 1% of ωB97M-V's vertical ionisation energy. Its peak is 16% above that on Hartree–Fock's levels, and its rate at kT = 3 eV is 46% above theirs."}, "in_ωB97M-V": {"dipole_moment_D": 0.68, "mean_polarisability_Å³": 13.1}, "atoms_in_ωB97X-D3(BJ)_Å": "Mo 0.000 0.000 0.000; H -0.826 -0.440 -1.338; H 0.439 -0.838 -1.339; Cl 1.635 1.441 -0.453; Cl -1.998 0.986 0.372; Cl 0.393 -1.789 1.258", "run_times": ["ωB97X-D3(BJ) relaxations of a neutral species, with its vibrations, and its single points in four functionals and with spin–orbit coupling, and its ions at that structure, its Hartree–Fock orbitals and its dipole in small fields, in PySCF (6 atoms): 1,195 s on 4 vCPUs (AMD EPYC).", "ωB97X-D3(BJ) single points of a neutral and its cation, with the neutral's Hartree–Fock orbitals and G0W0 levels, in PySCF (6 atoms): 135 s on 4 vCPUs (Intel Xeon)."]}